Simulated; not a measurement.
{"formula": "La2GeRuO8", "space_group": "C2", "property": "electronic permittivity and Born charges", "method": {"name": "HSE06 perturbation theory, with the ions held, on the structure from r²SCAN, in its magnetic order", "program": "dft", "known_error": "In our tests of HSE06 on 15 magnetic insulators, beside four in which it gave no value or didn't finish, the electronic permittivity was typically 6% from the measured one, and no crystal's mean error was much over 10%, except in two compounds of Eu, whose values were 20 and 51% too high, but no tested crystal had a moment on a 4d or 5d metal."}, "notes": ["The indices and the reflectance, at normal incidence, hold well below the gap and above the vibrations, and the polarisability is by Clausius and Mossotti's relation. A single permittivity is a mean over directions, and the single index and the reflectance follow from the mean electronic permittivity. The principal indices are listed lowest first, and the birefringence is their spread.", "Tensors have x along a and y in the plane of a and b, and a Born tensor is that of the atom at its site's listed position, with a row for each direction of the field. An element's sites are numbered in the structure's order.", "The remaining notes are on the crystal's structure and ground state.", "r²SCAN can choose the wrong magnetic order, or give one to a crystal that really has none."], "caution": "Some of these results are doubtful; see the notes after them.", "values": {"electronic_permittivity": 4.7, "refractive_index": 2.17, "principal_refractive_indices": [2.083, 2.196, 2.22], "birefringence": 0.137, "reflectance_below_the_gap": 0.136, "electronic_polarisability_Å3_per_formula_unit": 21.2, "electronic_permittivity_tensor": [[4.93, 0, -0.01], [0, 4.34, 0], [-0.01, 0, 4.82]], "born_charges_e": [{"site": "La1", "mean": 4.67, "tensor": [[4.86, 0, -0.06], [0, 5.08, 0], [1.13, 0, 4.05]]}, {"site": "La2", "mean": 4.64, "tensor": [[5.14, 0, 0.54], [0, 3.63, 0], [-0.04, 0, 5.14]]}, {"site": "Ge", "mean": 3.6, "tensor": [[3.35, 0, -0.56], [0, 3.91, 0], [-0.85, 0, 3.55]]}, {"site": "Ru", "mean": 5.52, "tensor": [[6.65, 0, -0.19], [0, 4.2, 0], [-0.68, 0, 5.72]]}, {"site": "O1", "mean": -2.36, "tensor": [[-3.57, -1.55, 0.66], [-1.16, -2.26, 0.63], [0.66, 0.8, -1.25]]}, {"site": "O2", "mean": -2.31, "tensor": [[-2.83, 0.27, 0.14], [0.35, -2.41, -0.54], [0.1, -0.41, -1.69]]}, {"site": "O3", "mean": -2.21, "tensor": [[-2.01, 0.28, 0.06], [0.26, -2.24, -0.4], [0.24, -0.38, -2.38]]}, {"site": "O4", "mean": -2.34, "tensor": [[-1.59, -0.45, -0.73], [-0.45, -1.5, -0.53], [-0.78, -0.48, -3.92]]}]}, "structure": {"cell": {"a": 7.178, "b": 11.668, "c": 5.023, "beta": 130.2}, "sites": [["La", "2a", 0, 0, 0], ["La", "2b", 0, 0.2664, 0.5], ["Ge", "2a", 0, 0.5164, 0], ["Ru", "2b", 0, 0.7232, 0.5], ["O", "4c", 0.1292, 0.8288, 0.3973], ["O", "4c", 0.1495, 0.4295, 0.9036], ["O", "4c", 0.2043, 0.5989, 0.3915], ["O", "4c", 0.2347, 0.175, 0.0744]], "relaxed_in": "r²SCAN", "starting_structure": "a guess, made by putting other elements into another crystal's structure, and relaxing or resizing it with learned potentials"}, "ground_state": {"method": "r²SCAN", "program": "dft", "energy_above_hull_meV_per_atom": 20, "magnetic_order": "antiferromagnetic"}, "notes_on_the_results": {"notes": ["Where the gap without exact exchange is narrow or closed, as it is here, HSE06's electronic permittivity can be far off.", "The structure's stability wasn't tested in HSE06. In r²SCAN a vibration at Γ is imaginary, at 66i cm⁻¹.", "The remaining notes are on the crystal's structure and ground state.", "Without a U, the gap in r²SCAN of a compound with moments on an open d shell can be several times too narrow.", "The ground state leaves out spin–orbit coupling, which is strong on Ru, and can change or remove the moments, and with them the order and any gap."]}, "run_times": {"this_property": ["HSE06 single point (24 atoms, 24 k-points, spin-polarised): 59 s on 16 vCPUs (Intel Xeon).", "HSE06 DFPT permittivity and Born charges with their ground state (24 atoms, 24 k-points, further k-points of its own for the field's response, spin-polarised): 6.8 min on 32 vCPUs (Intel Xeon).", "Together these used 3.9 vCPU-hours."]}}